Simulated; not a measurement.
{"material": "amorphous Al₇₃Ta₂₇ oxide", "nominal_atomic_percent": {"Al": 26.35, "O": 63.9, "Ta": 9.75}, "how_its_cells_were_made": "The learned potential PET-MAD-S 1.6 cooled 6 melts of about 100 atoms (starting temperature 3700 to 4300 K) at 82 to 95 K/ps, with its pressure corrected to DFT's, to 45% of their starting temperature, and then to 300 K in a few ps. VASP, in r²SCAN+rVV10 without spin, then relaxed each glass's atoms and volume at 0 K. Springs kept the hot anions from pairing. So fast a quench leaves more disorder than a real glass has, and the composition may really crystallise or unmix.", "cell": "Number 1 of 6. One cell's values scatter about the glass's.", "atoms_in_the_cell": {"Al": 26, "O": 64, "Ta": 10}, "structure": {"method": "A learned potential's quench, last relaxed in r²SCAN+rVV10 by our DFT code.", "cubic_cell_side_angstrom": 10.485, "positions_angstrom": {"Al": [[3.36, 2.75, 6.13], [6.15, 6.63, 3.57], [7.54, 1.65, 1.2], [5.99, 3.88, 5.66], [9.2, 9.6, 1.95], [0.08, 0.85, 0.15], [5.87, 7.0, 8.79], [2.92, 5.69, 5.2], [0.5, 3.68, 5.24], [1.4, 5.26, 9.46], [5.13, 9.57, 10.26], [2.79, 7.56, 8.92], [2.47, 2.21, 9.26], [5.62, 4.55, 0.24], [8.99, 4.8, 10.32], [3.9, 1.22, 1.46], [7.52, 6.49, 6.45], [3.63, 0.11, 7.81], [5.44, 0.86, 5.07], [6.13, 9.76, 2.6], [3.85, 4.79, 8.16], [4.44, 4.04, 2.99], [8.24, 10.12, 9.33], [2.78, 5.84, 1.76], [0.79, 9.72, 8.4], [8.96, 7.7, 4.11]], "O": [[3.28, 5.24, 3.58], [10.0, 3.69, 6.66], [0.92, 1.85, 2.83], [4.86, 2.52, 5.21], [5.02, 4.0, 9.16], [2.54, 7.33, 5.67], [5.09, 10.04, 3.95], [6.3, 8.33, 9.94], [7.17, 5.74, 2.23], [1.61, 4.5, 1.89], [3.68, 2.05, 7.73], [9.33, 1.75, 0.99], [7.28, 2.69, 2.7], [2.74, 10.39, 1.7], [9.96, 0.13, 9.17], [6.18, 8.01, 2.32], [3.87, 4.54, 6.36], [1.28, 2.1, 0.17], [8.96, 6.53, 10.44], [4.43, 4.99, 1.45], [0.31, 9.82, 1.03], [6.78, 4.92, 6.86], [2.39, 3.96, 8.78], [5.82, 4.73, 4.01], [3.66, 8.63, 10.3], [2.37, 6.28, 0.02], [1.52, 6.41, 8.09], [10.25, 0.77, 5.6], [3.89, 1.92, 10.31], [7.98, 9.56, 7.73], [4.92, 7.41, 4.67], [4.43, 0.02, 6.24], [8.82, 7.9, 2.38], [10.27, 9.88, 3.39], [7.72, 3.49, 5.18], [1.31, 5.18, 5.63], [5.04, 0.15, 8.88], [1.37, 8.55, 9.57], [2.33, 7.54, 2.25], [6.43, 7.49, 7.27], [7.67, 0.1, 2.28], [6.47, 5.98, 10.18], [9.23, 6.45, 6.94], [7.2, 0.94, 9.94], [6.38, 2.94, 0.39], [2.41, 9.84, 4.65], [3.32, 8.82, 7.51], [8.38, 9.0, 5.07], [8.64, 1.58, 7.45], [0.03, 7.2, 4.61], [9.95, 3.81, 3.73], [1.85, 2.47, 5.3], [5.28, 0.06, 1.23], [4.16, 2.4, 2.65], [7.11, 0.85, 5.35], [0.16, 4.34, 10.22], [4.2, 6.46, 8.55], [2.02, 0.52, 8.55], [9.04, 4.26, 1.56], [7.68, 6.49, 4.62], [0.38, 8.81, 6.98], [6.3, 2.51, 7.48], [8.4, 9.12, 0.32], [8.24, 3.99, 9.02]], "Ta": [[5.67, 2.06, 9.16], [8.5, 10.49, 6.2], [7.57, 7.37, 0.82], [7.99, 4.2, 3.34], [0.45, 6.98, 6.42], [2.04, 8.84, 0.97], [8.29, 3.37, 7.25], [0.95, 0.53, 4.2], [3.81, 8.77, 5.44], [0.29, 3.3, 1.67]]}}, "density": {"method": "The volume that VASP's r²SCAN+rVV10 gave after the learned potential's quench.", "known_error": "It was 4% from the measured density (root mean square) in 45 oxide glasses and dense films.", "g_per_cm3": 5.09}, "thermal_conductivity": {"method": "Calculated by the harmonic theory of Allen and Feldman, in r²SCAN+rVV10 without spin, by our plane-wave PAW DFT code. That relaxed the cell's atoms again at its volume, to 0.003 eV/Å, and found its force constants by perturbation theory, at 500 eV and Γ. They were interpolated to 4×4×4 wavevectors, with the long-ranged forces of the Born charges. A mode's diffusivity sums its couplings to the others by the heat flux, and we gave that sum's delta function a Gaussian's standard deviation of 1.4 meV, which is four spacings of the lower half of the modes. The modes have Bose–Einstein statistics, and the structure is frozen at every temperature. Anharmonicity, the long free paths of sound waves, any electrons' heat and a film's interfaces are left out.", "known_error": "It usually reads low, and it failed its check on films. For about 55 bulk oxide glasses at room temperature, it gave a median 0.8 of the measured value, and 0.65 to 1.1 for eight in ten. About a quarter of those were measured as diffusivities, which we multiplied by our own heat capacities. For 19 oxide and nitride films the median was 0.8 too, but that range was 0.5 to 1.6, and it predicted the changes between one laboratory's films no better than assuming none. In–Zn and In–Ga–Zn oxides read 0.45 to 0.75, and no oxide of Hf or Zr could be checked. Other temperatures are nearly unchecked, and the cold values can be much lower still, as Si₃N₄'s was at 100 K.", "at_300_k_w_per_m_k": 1.0, "along_x_y_and_z_at_300_k_w_per_m_k": [0.966, 1.07, 0.972], "by_temperature_w_per_m_k": {"100 K": 0.424, "150 K": 0.638, "200 K": 0.798, "250 K": 0.916, "300 K": 1.0, "400 K": 1.12, "500 K": 1.18, "600 K": 1.23}}, "dielectric_response": {"method": "Perturbation theory in r²SCAN+rVV10 by our DFT code, on a shifted 2×2×2 mesh, with the ions' part from the harmonic modes at Γ. One soft mode can dominate that part in a cell.", "known_error": "These weren't themselves checked against measurements. In 356 oxide cells both constants were a median 2% above those of a method in VASP, whose static constant erred by about 25% against measured oxides. That one was 1.6 to 1.8 times too high for five of nine films with much La or Zr, and only 0.4 to 0.6 of the four highest measured constants, those of Nb₂O₅, SrTa₂O₆, LaLuO₃ and a bismuth borate.", "electronic_dielectric_constant": 3.39, "static_dielectric_constant": 10.5, "mean_born_charges_e": {"Al": 2.95, "O": -2.03, "Ta": 5.33}}, "run_times": ["r²SCAN+rVV10 relaxation, perturbation theory with a field and Allen–Feldman sums in our DFT code (100 atoms): 426 s on 16 vCPUs (AMD EPYC)."]}